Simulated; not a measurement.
{"step": "CCHCHCHC* → CCHCCHC* + H*", "face": "Co(0001)", "about": "Part of a network of reactions for the thermal atomic layer deposition of Co on itself. The slab was cut from the crystal at rev-vdW-DF2's lattice (a = 2.478, c = 4.003 Å), and is 6.0 Å thick, with its lowest 50% of atoms held. It's a magnet in rev-vdW-DF2, with up to 1.7 μB on an atom, and the learned potentials that proposed its structures take no spin. In rev-vdW-DF2's tests of this slab with Cl, CO and an adatom, a finer k-mesh than the energies' moved an energy of adsorption by up to 0.02 eV (1.2%), a wider cell (where the site was the same) by 0.01 eV (0.7%), and more held layers by 0.02 eV (0.9%), where the percentages are of those energies' mean size. r²SCAN+rVV10 makes the clean slab a stronger magnet than rev-vdW-DF2 does (1.80 μB an atom against 1.67), and can stand apart on it: counted from CH₄ and H₂, it puts a C atom 0.67 eV higher, against at most 0.13 on the pure metals without spin.", "method": "Plane-wave PAW DFT in our DFT code. rev-vdW-DF2 made the structures and vibrations, from starts that learned potentials proposed, and r²SCAN+rVV10, optB88-vdW and RPBE are single points on those structures. optB88-vdW is close kin to rev-vdW-DF2, so their agreement shows little, and RPBE has no dispersion, so it binds large fragments too weakly. A star marks what is adsorbed. Each fragment is alone in its cell on a clean face, where a film that grows is crowded and rough. Energies are electronic, with no zero-point energy unless they say so. The slab is Co64, with its lowest 32 atoms held, in a cell of 0.85 nm² by 22.5 Å, with a dipole correction. Its k-mesh is 2×2 shifted for structures and 3×3 shifted for energies, which are extrapolated from a Gaussian smearing of 0.2 eV. Each energy had a search for lower electronic states. rev-vdW-DF2's also tested for a magnet, and the other methods have spin only where it found one. Wavenumbers are with the slab held still, so by the reduced mass the stretch of a bond to one of its atoms is too low, by up to about half where that atom is much the lighter. Reactants and products are each at their lowest found, and apart, from runs that aren't among those timed here. Atoms count as bonded within 1.22 times the sum of their covalent radii plus 0.1 Å, and hollows of different stacking aren't told apart.", "search": "The learned potential PET-MAD began 18 scans and 40 guesses with the bonds half made, and refined the lowest, which it also tried at 24 other places. Another learned potential climbed from 32 copies of the lowest tops. DFT tried 2 of the lowest paths, and a lower one may exist. Moves between sites and conformers are taken to be faster than the step. One calculator jumped between all these structures, which is the likely cause of any warning on its trajectory's energy.", "known_errors": ["Against 15 barriers of small molecules on Ru, Rh, Ir and NiAl, derived from measurements (three are those of functionals that match molecular beams, one of them RPBE), the mean absolute error was 0.41 eV (46% of the mean size) in rev-vdW-DF2, 0.50 (55%) in r²SCAN+rVV10, 0.35 (39%) in optB88-vdW and 0.16 (18%) in RPBE. On average rev-vdW-DF2 put the 7 from the gas 0.56 eV (77%) too low, the 5 splittings on the surface 0.29 eV (31%) too low and the 3 recombinations 0.28 eV (22%) too high. In rev-vdW-DF2, 29 differences between them of over 0.2 eV (0.87 on average) were 58% off, and 86% had the right sign. So rev-vdW-DF2 missed our pass mark (0.2 eV and 25%, with differences under 50% off and 85% right in sign). RPBE met it. Trends between faces are barely tested. No measured case had a halogen, a precursor or a large ligand, or was on Mo or a silicide.", "A random 162 steps were searched again on PET-MAD alone, about three times as hard and from another seed. In rev-vdW-DF2 its top was over 0.1 eV lower (about 14% of a typical barrier) in 24, and that much higher in 11. Only 10 of the lower ones were converged saddles that lead to the products, and those were at most 0.5 eV lower.", "As a test of the program alone, VASP made r²SCAN+rVV10 single points on the same structures for 1099 steps of smaller fragments without spin. Its barriers differed from our DFT code's by a mean 0.004 eV (0.6% of their mean size), and by at most 0.03."], "outcome": "The top is a saddle that was converged on DFT's forces, with a negative curvature along its mode. DFT relaxations from its two sides gave the structures before and after it. Those could stop at 0.05 eV/Å, so either may be a shelf and no true minimum.", "top_above_the_reactants_eV": {"rev-vdW-DF2": 0.98, "r²SCAN+rVV10": 1.3, "optB88-vdW": 1.2, "RPBE": 1.53, "range": "0.55 eV, 44% of their mean size (0.32 eV without RPBE)"}, "reaction_energy_eV": {"rev-vdW-DF2": 0.49, "r²SCAN+rVV10": 0.73, "optB88-vdW": 0.69, "RPBE": 1.01, "range": "0.52 eV, 71% of their mean size (0.24 eV without RPBE)", "signs": "agree"}, "rates": {"about": "By transition-state theory, at kT/h over the highest in free energy of the top and the two sides, with no tunnelling, diffusion or count of equivalent paths. Where two fragments meet, a constant is per site, and is to be multiplied by both coverages. The adsorbate's atoms vibrate harmonically on a rigid slab, with imaginary modes and those under 50 cm⁻¹ raised to that, which understates the entropy of what is loosely bound.", "°C": [200, 300, 400], "forward": {"rev-vdW-DF2_zero_point_change_to_the_top_eV": -0.18, "rev-vdW-DF2_prefactor_over_the_top_at_300_°C_per_s": "2.5e+12", "log10_rate_constant_per_s": {"rev-vdW-DF2": [3.9, 5.4, 6.5], "r²SCAN+rVV10": [0.4, 2.6, 4.1], "optB88-vdW": [1.5, 3.5, 4.8], "RPBE": [-2.0, 0.6, 2.4], "range": [5.9, 4.8, 4.1], "range_without_RPBE": [3.5, 2.8, 2.4]}}, "backward": {"rev-vdW-DF2_zero_point_change_to_the_top_eV": -0.02, "rev-vdW-DF2_prefactor_over_the_top_at_300_°C_per_s": "1.1e+13", "log10_rate_constant_per_s": {"rev-vdW-DF2": [8.0, 8.9, 9.6], "r²SCAN+rVV10": [7.1, 8.2, 9.0], "optB88-vdW": [7.7, 8.7, 9.4], "RPBE": [7.7, 8.6, 9.3], "range": [0.9, 0.7, 0.6], "range_without_RPBE": [0.9, 0.7, 0.6]}}}, "in_rev-vdW-DF2": {"apart": {"CCHCHCHC*": "C to 3 Co (×2)", "CCHCCHC*": "C to 3 Co (×3); C to 1 Co (×2)", "H*": "H to 3 Co"}, "along_the_path": {"before": {"eV_against_the_top_on_the_structures_mesh": -0.37, "parting_C4–H5_Å": 1.14, "bonded": "C to 3 Co (×3); C to 1 Co (×2); H to 1 Co"}, "top": {"eV_against_the_top_on_the_structures_mesh": 0.0, "parting_C4–H5_Å": 1.63, "bonded": "C to 3 Co (×3); C to 1 Co (×2); H to 1 Co"}, "after": {"eV_against_the_top_on_the_structures_mesh": -0.49, "parting_C4–H5_Å": 2.71, "bonded": "C to 3 Co (×3); C to 1 Co (×2); H to 3 Co"}}, "at_the_top": {"bonds_to_the_slab_Å": {"C1–Co(s)": [1.86, 1.88, 1.91], "C2–Co(s)": [2.07], "C4–Co(s)": [1.94, 2.23, 2.23], "H5–Co(s)": [1.52], "C6–Co(s)": [2.07], "C8–Co(s)": [1.86, 1.88, 1.91]}, "own_bonds_Å": {"C1–C2": 1.43, "C2–H3": 1.1, "C2–C4": 1.46, "C4–C6": 1.46, "C6–H7": 1.1, "C6–C8": 1.43}, "bader_charge_e": -1.36, "bader_charges_e": {"C1": -0.52, "C2": -0.08, "H3": 0.06, "C4": -0.23, "H5": -0.05, "C6": -0.08, "H7": 0.06, "C8": -0.52}, "work_function_eV": {"clean": 5.21, "with_it": 4.75}, "d_band_centre_of_the_bonded_atoms_when_clean_eV": -1.39, "moment_of_the_cell_μB": {"clean": 106.89, "with_it": 102.07}, "largest_move_of_a_slab_atom_Å": 0.13, "wavenumbers_cm-1": "806i 243 244 286 412 418 424 444 479 506 516 569 614 777 806 1028 1094 1139 1173 1268 1287 1827 3009 3010", "structure_Å": "C1 0.00 0.00 1.21; C2 -0.88 -0.80 1.99; H3 -1.49 -0.39 2.81; C4 -1.05 -2.18 1.56; H5 0.36 -2.99 1.53; C6 -2.16 -3.02 1.99; H7 -2.82 -2.70 2.81; C8 -2.41 -4.18 1.21; Co(s) -1.33 -0.62 -0.02; Co(s) 1.28 -0.64 0.02; Co(s) -0.01 1.53 0.12; Co(s) -2.54 -2.72 -0.01; Co(s) 0.01 -2.79 0.06; Co(s) -1.22 -4.97 0.02; Co(s) -3.75 -4.94 0.12"}}, "doubts": ["Some of these results are doubtful; see the notes after them."], "notes_on_the_results": {"doubts": ["CCHCCHC* changes the cell's moment by -4.6 μB in rev-vdW-DF2, but by -2.6 in r²SCAN+rVV10, so their magnetic states may differ.", "The top changes the cell's moment by -4.8 μB in rev-vdW-DF2, but by -2.5 in r²SCAN+rVV10, so their magnetic states may differ."]}, "run_times": ["a search for a fragment's poses with the learned potential PET-MAD (72 atoms): 818 s on 16 vCPUs (Intel Xeon).", "a search for a step's saddles with the learned potential PET-MAD (72 atoms): 341 s on 16 vCPUs (Intel Xeon).", "rev-vdW-DF2 search for a saddle and its ends in our DFT code, with the learned potential PET-MAD choosing the steps (72 atoms): 776 s on 16 vCPUs (Intel Xeon).", "rev-vdW-DF2 relaxation of a slab in our DFT code (64 atoms): 82 s on 16 vCPUs (Intel Xeon).", "rev-vdW-DF2 single point on a slab in our DFT code, with a search for lower electronic states, 3 runs (64 to 72 atoms): 138 to 294 s each on 16 vCPUs (AMD EPYC, Intel Xeon).", "r²SCAN+rVV10 single point on a slab in our DFT code, with a search for lower electronic states, 2 runs (64 to 72 atoms): 241 to 984 s each on 16 vCPUs (AMD EPYC, Intel Xeon).", "optB88-vdW single point on a slab in our DFT code, with a search for lower electronic states, 2 runs (64 to 72 atoms): 160 to 277 s each on 16 vCPUs (AMD EPYC, Intel Xeon).", "RPBE single point on a slab in our DFT code, with a search for lower electronic states, 2 runs (64 to 72 atoms): 124 to 455 s each on 16 vCPUs (AMD EPYC, Intel Xeon).", "searches for saddles and their ends with a learned potential, and not DFT (72 atoms): 11 s on one shared H100.", "rev-vdW-DF2 force constants of an adsorbate by finite differences in our DFT code, 2 runs (72 atoms): 448 to 1,033 s each on 16 vCPUs (AMD EPYC, Intel Xeon)."]}